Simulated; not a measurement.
{"formula": "ScMg2Ag2", "space_group": "Cmmm", "property": "optical response and colour of a metal", "method": {"name": "r²SCAN", "program": "dft", "known_error": "In our tests on 21 metals, its reflectance near 633 nm missed the measured one by 4 percentage points in the median, but by 19 to 28 in copper, TiN and AuAl₂, and in an earlier test by 38 in VN."}, "notes": ["The spectrum is that of independent particles, without local fields or spin–orbit coupling. The free electrons' damping isn't calculated, but taken as 0.1 eV. The transitions between bands are smeared by 0.1 eV, and their lifetimes, which would smooth peaks and dips, are left out.", "A reflectance is a flat surface's at normal incidence, and the colour is that of its mirror reflection in daylight. They and ε are means over polarisations. The film is free-standing and has that mean ε, and the sunlight is AM1.5G. The sphere is far smaller than the wavelength, and a value for a range is a mean over photon energy. The dip is the lowest clear local minimum from 390 to 750 nm, and its place is only rough.", "r²SCAN puts the filled d bands of Ag too high, so any transitions from them begin too low, in a true metal by some tenths of an eV.", "The lowest plasmon is taken as the first energy at which ε₁ rises through zero with an ε₂ under 2, or under 5 if that zero is sharp. The strongest peak of energy loss can lie far higher. Over 8 eV ε₁ often grazes zero, so the plasmon can be many eV wide, and another zero could have counted. Its energy hasn't been tested against measurement."], "values": {"unscreened_plasma_energy_of_free_electrons_eV": 5.45, "least_unscreened_plasma_energy_over_polarisations_eV": 5.2, "polarisation_of_plasmon_and_onset": "none, as they are those of the mean ε", "lowest_plasmon_eV": 10.52, "interband_onset_eV": null, "reflectance_percent": {"450 nm": 61, "550 nm": 58, "633 nm": 56, "650 nm": 56}, "permittivity_at_633_nm": {"ε1": -4.7, "ε2": 15}, "dip_in_reflectance": {"wavelength_nm": 660, "reflectance_percent": 56}, "interband_ε2": {"0.5 eV": 49, "0.75 eV": 50, "1 eV": 36, "1.25 eV": 23, "1.5 eV": 16, "2 eV": 15, "3 eV": 11, "5 eV": 2.4}, "plasmonic_quality_−ε1/ε2_at_633_nm": 0.32, "colour_CIELAB": {"L*": 81, "a*": 0, "b*": -2, "C*": 2}, "sunlight_absorbed_by_an_opaque_piece_percent": 32, "daylight_through_a_10_nm_film_percent": 27, "width_of_hyperbolic_range_eV": 0.0, "absorption_of_a_small_sphere_in_water_um2_per_um3": {"400 to 700 nm": 18, "700 to 1350 nm": 5.6}, "mean_interband_ε2_from_800_to_2500_nm": 35}, "structure": {"cell": {"a": 3.356, "b": 18.799, "c": 3.29}, "sites": [["Sc", "2a", 0, 0, 0], ["Mg", "4i", 0, 0.1793, 0], ["Ag", "4j", 0, 0.4074, 0.5]], "relaxed_in": "r²SCAN", "starting_structure": "a calculated one from the Alexandria database"}, "ground_state": {"method": "r²SCAN", "program": "dft", "energy_above_hull_meV_per_atom": 81, "magnetic_order": "none"}, "notes_on_the_results": {"notes": ["The free electrons' plasma energy is 5.45 eV (5.7 along a, 5.2 along b and 5.5 along c). With the transitions between bands, the lowest plasmon lies at 10.52 eV, where the mean ε₁ rises through zero and ε₂, with the free electrons' part, is 0.65.", "Up to 8 eV, the mean ε₂ of the transitions between bands has a local peak of 3.1 at 5.9 eV. It is already over 1 at 0.3 eV, the lowest energy that is looked at, so no onset is given. A clear window, in which it stays under 1 just above the plasmon, is looked for only where the plasmon lies under 5 eV.", "At 633 nm, by axis, ε is 2.2 + 13i along a, −11 + 15i along b and −5.5 + 16i along c. Depending on the polarisation, it reflects 44% along a, 67% along b and 58% along c, a contrast of 22 points by the unrounded values.", "Between 0.5 and 5 eV, a small sphere of it in water absorbs with its most prominent peak at 4.57 eV, where its cross-section for each volume is 200 μm² per μm³ and ε is −3.2 + 1.6i for the polarisation that absorbs most. The sphere's plasmon needs ε₁ near −3.5 and a small ε₂.", "From 1.82 eV to 2.23 eV, ε₁ is negative for one polarisation and positive for another. But to count as hyperbolic it has to be larger in size than ε₂ in both, and no such range is 0.05 eV wide. Within that stretch it comes nearest at 2.00 eV, where ε is 2.5 + 14i along a, −10 + 14i along b and −5.7 + 16i along c."]}, "run_times": {"this_property": ["r²SCAN single point with independent-particle optics (5 atoms, 640 k-points, 320-point k-mesh for the optics, 72 bands, k·p interpolation between the k-points): 26 s on 4 vCPUs (AMD EPYC)."]}}